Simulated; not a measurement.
{"film": "amorphous SiBCN with 8% H", "guest": "Pb", "method": "Plane-wave PAW DFT in our DFT code, at Γ, in fixed periodic cells with one added atom of the guest. Many starts were proposed by a learned potential, and r²SCAN found every structure here, with a cutoff of 330 eV, coarse grids and a held total spin. Energies are single points at those structures, with a free spin and the program's search for lower electronic states, in r²SCAN, r²SCAN+rVV10 and PBEsol at 570 eV, and in HSE06 and DD-PBE0 at 510 eV. (The cutoffs are smooth, and the program's warnings quote their upper ends, 10% higher.) Another method may prefer another site, spin or path than r²SCAN's. DD-PBE0 is PBE0 with 1/ε∞ of exact exchange, here 0.27. A full shell with a wide gap was tested for a magnetic state only in r²SCAN. There is no spin–orbit coupling, and no thermal or zero-point term. A cell's highest filled and lowest empty Kohn–Sham levels are given where they lie at the guest, shifted for its images, which can put them outside the gap.", "cells": "The film is modelled by 5 periodic cells, with no surface, which were chosen from 12 for a low energy and a wide gap. Each was built from chosen groups, with no dangling bond, by Wooten, Winer and Weaire's bond switching on our own rough springs, at a chosen 2.3 g/cm³, so its chemistry is assumed, and a deposited film has more defects. The learned potential PET-MAD-S 1.6 then relaxed each, with or without a brief anneal, and kept whichever of 20 or more local disturbances lowered it, and r²SCAN+rVV10 relaxed it to zero stress. This record uses 3 of them. Once relaxed, the first has a threefold Si, a twofold B and two threefold C, and the second a twofold N.", "check_against_measurements": "We found no measured energy of solution or charge level to check these against. Ten ions' bonds in silica, two silicate glasses and As₂Se₃ were a mean of 3.7% from those in X-ray absorption, and mostly too long, which missed our mark of 3%. The measured ions have compensating charges nearby, which these lack, and six are in a glass of another composition.", "known_errors": "Cells scatter by a median 0.14 eV, and in 10 trials another seed's first search moved the stablest energy by a mean of 0.15 eV (each about 6% of a typical one), and at worst by 0.65 eV. In cells four times as large, 9 energies at charge +1 moved by a mean of 0.02 eV (about 1%), 16 at +2 by 0.10 eV (2%), and 10 at higher charges by 0.25 eV (5%), and at worst by 0.53 eV. About a tenth of charged sites have a potential that is centred away from the guest, and can be further off. VASP's r²SCAN, at the same structures, differed from 21 energies of solution by a mean of 0.04 eV (1.5%). A search twice as hard found a site over 0.1 eV lower for 16 of 81 charges, and ended that much higher for 3. Real films have rarer and deeper sites, and other defects, than a few small cells do, and their density may differ.", "film_alone": {"atoms_in_a_cell": {"Si": 28, "B": 24, "N": 54, "C": 8, "H": 10}, "density_g_per_cm3": 2.4, "r²SCAN_permittivity_at_Γ_as_a_median_of_three_cells": {"static": 6.78, "optical": 3.76}, "gap_at_Γ_eV": {"r²SCAN": 2.57, "r²SCAN+rVV10": 2.55, "PBEsol": 2.1, "HSE06": 3.32, "DD-PBE0": 4.23}, "flaws_summed_over_these_cells": {"Si with 3 bonds": 1, "Si with 5 bonds": 1, "B with 2 bonds": 1, "N with 4 bonds": 4, "C with 3 bonds": 2, "N with 2 bonds": 1, "B with 4 bonds": 2}}, "definitions": "An energy of solution is that of moving one atom from its own crystal (fcc Pb, relaxed in each semilocal method on a dense mesh), or from the vacuum, to the lowest site found in a cell. Any electrons go to or from the middle of that method's gap. A real contact sets another Fermi level, and each eV higher adds the charge × 1 eV, so a negative energy needn't mean that the metal dissolves. A charge is the whole cell's, and needn't be the guest's oxidation state. Its images are corrected by Kumagai and Oba's scheme. Charges from 0 to +4 were tried. A learned potential relaxed over 100 starts in a cell, in its voids and its bonds, and at each charge r²SCAN relaxed the lowest few and some others. In cell 3 r²SCAN also started from low sites found there for Sn. The guest replaces no atom, so a slow reaction with the film could end lower. A charge has values only if r²SCAN leaves no loose electron, hole or spin in the film in at least half of the cells, though the film's own bonds may take up or give a pair of electrons. A level under 0 or over the gap lies in a band. Two of the film's atoms count as bonded up to 0.33 Å over their covalent radii's sum, unless both are Si, Ge, B or P and they share two or more N, O or C neighbours. A bond is listed as broken or made only if their distance also changes by over 0.5 Å, and a metal's contacts with metals, Si or Ge aren't listed.", "stablest_charge_at_mid-gap": {"r²SCAN": "0", "r²SCAN+rVV10": "0", "PBEsol": "0", "HSE06": "0", "DD-PBE0": "0"}, "its_mean_energy_of_solution_eV": {"from_its_crystal": {"r²SCAN": -0.56, "r²SCAN+rVV10": -0.74, "PBEsol": 0.01}, "from_the_free_atom": {"r²SCAN": -3.37, "r²SCAN+rVV10": -3.84, "PBEsol": -3.33, "HSE06": -2.8, "DD-PBE0": -2.79}}, "references'_moments_μB": {"the_free_atom": 2.0}, "mean_charge_levels_over_the_valence_edge_eV": {"r²SCAN": {"+4/+2": -0.38, "+2/0": 0.43}, "r²SCAN+rVV10": {"+4/+2": -0.37, "+2/0": 0.42}, "PBEsol": {"+4/+2": -0.14, "+2/0": 0.3}, "HSE06": {"+4/+2": 0.33, "+2/0": 0.99}, "DD-PBE0": {"+4/+2": 0.79, "+2/0": 1.46}}, "methods_agree_on": {"the_stablest_charge": true, "the_sign_from_its_crystal": false, "the_sign_from_the_free_atom": true}, "by_charge": {"0": {"mean_from_its_crystal_eV": {"r²SCAN": -0.56, "r²SCAN+rVV10": -0.74, "PBEsol": 0.01}, "mean_from_the_free_atom_eV": {"r²SCAN": -3.37, "r²SCAN+rVV10": -3.84, "PBEsol": -3.33, "HSE06": -2.8, "DD-PBE0": -2.79}, "r²SCAN_lowest_sites": {"cell 1": {"from_its_crystal_eV": 0.5, "film's_bonds_changed": {"broken": {"Si–N": 2}, "made": {"Si–Si": 1, "B–N": 1}}, "neighbours_Å": "N 2.32, N 2.48, N 2.51", "guest's_Bader_charge_e": 1.21, "cell's_moment_μB": 0, "lowest_empty_level": {"over_the_film's_valence_edge_eV": 2.36, "share_on_the_guest": 0.41}, "atoms_within_3.6_Å_of_the_guest_xyz": "N -1.79 -0.92 1.15; N -0.43 1.98 1.43; N 0.40 -0.63 2.39; H 0.32 1.66 2.04; N -2.47 -0.28 -1.27; B -1.23 -0.51 2.60; B 1.76 -0.16 2.55; Si -3.10 -0.17 0.36; H 2.90 -0.76 -1.43; Si -1.94 -2.66 0.76; Si 0.24 3.45 0.71; B -1.55 2.08 2.42; N -3.18 1.50 0.66; H 2.57 -1.88 1.67"}, "cell 2": {"from_its_crystal_eV": -1.93, "film's_bonds_changed": {"broken": {"Si–N": 9, "Si–C": 1, "B–N": 3, "B–C": 1}, "made": {"Si–N": 8, "Si–B": 1, "B–N": 2}}, "neighbours_Å": "N 2.23, N 2.75", "guest's_Bader_charge_e": 1.22, "cell's_moment_μB": 0, "atoms_within_3.6_Å_of_the_guest_xyz": "N -0.35 0.13 2.19; N 1.54 2.27 -0.13; N -2.09 -1.60 0.88; N -0.76 2.19 -1.65; N 2.85 -0.28 -0.97; H -2.80 -1.07 0.39; N 1.57 0.81 -2.51; H 2.15 -1.44 1.66; B 2.09 -0.51 -2.20; Si -1.58 -1.05 2.48; Si 2.57 1.48 -1.24; Si 0.03 1.24 -2.98; H 1.60 2.26 1.79; Si 0.44 3.34 -0.80; N 2.57 -2.15 1.07; Si 0.50 1.00 3.41"}, "cell 3": {"from_its_crystal_eV": -0.25, "film's_bonds_changed": {"broken": {"Si–N": 1, "N–H": 1}, "made": {"Si–H": 1}}, "neighbours_Å": "N 2.25, N 2.55, N 2.75", "guest's_Bader_charge_e": 1.24, "cell's_moment_μB": 0, "atoms_within_3.6_Å_of_the_guest_xyz": "N 1.53 1.45 0.79; N -1.39 0.19 2.13; N 2.39 -1.19 0.66; N -2.61 -0.98 -0.08; H -0.98 -0.66 2.54; B -1.98 -2.18 -0.46; Si 2.96 0.64 0.50; N -1.15 -2.84 0.54; B -2.76 -0.34 1.45; H -1.94 2.73 0.92; B 0.14 -3.49 0.33; B 2.14 -2.23 1.75; Si 1.30 2.78 1.79"}}}, "+2": {"mean_from_its_crystal_eV": {"r²SCAN": 1.15, "r²SCAN+rVV10": 0.96, "PBEsol": 1.51}, "mean_from_the_free_atom_eV": {"r²SCAN": -1.66, "r²SCAN+rVV10": -2.14, "PBEsol": -1.84, "HSE06": -1.47, "DD-PBE0": -1.48}, "r²SCAN_lowest_sites": {"cell 1": {"from_its_crystal_eV": 1.64, "charge_correction_in_that_eV": 0.82, "film's_bonds_changed": {"broken": {"B–N": 1}, "made": {"B–N": 2}}, "neighbours_Å": "N 2.22, N 2.52, N 2.70", "guest's_Bader_charge_e": 1.24, "cell's_moment_μB": 0, "atoms_within_3.6_Å_of_the_guest_xyz": "N 1.41 -1.03 -1.37; N -0.99 0.07 -2.32; N -2.31 -1.25 -0.61; H -0.62 -0.82 -2.63; B -2.32 0.00 -1.64; B 2.20 -0.05 -2.05; B 1.78 -2.31 -0.95; N -2.68 1.31 -0.98; N 0.92 -3.06 0.06; B 1.84 2.27 -1.32; B -2.91 -1.28 0.71; C 1.62 1.33 -2.52; Si -0.14 1.43 -2.97; H 0.44 -1.80 2.84; N 2.80 1.93 -0.28; N 1.44 -1.69 2.66; B -2.04 -2.61 -1.07"}, "cell 2": {"from_its_crystal_eV": 0.46, "charge_correction_in_that_eV": 0.68, "film's_bonds_changed": {"broken": {"Si–N": 9, "Si–C": 2, "B–N": 3, "B–C": 1}, "made": {"Si–N": 8, "Si–C": 1, "B–N": 2}}, "neighbours_Å": "N 2.22, N 2.74", "guest's_Bader_charge_e": 1.24, "cell's_moment_μB": 0, "atoms_within_3.6_Å_of_the_guest_xyz": "N -0.33 0.16 2.19; N -2.04 -1.59 0.91; N 1.59 2.28 -0.07; N -0.70 2.20 -1.62; H -2.78 -1.08 0.43; N 1.63 0.81 -2.45; B 2.17 -0.49 -2.13; N 2.94 -0.25 -0.93; H 2.18 -1.44 1.68; Si -1.53 -1.04 2.51; Si 0.09 1.25 -2.94; Si 2.62 1.51 -1.18; H 1.74 2.29 1.84; Si 0.50 3.36 -0.75; Si 0.56 1.03 3.35; N 2.63 -2.13 1.11; N -0.62 -0.27 -3.52"}, "cell 3": {"from_its_crystal_eV": 1.35, "charge_correction_in_that_eV": 0.92, "film's_bonds_changed": {"broken": {"B–N": 1}}, "neighbours_Å": "N 2.34, N 2.36, N 2.53", "guest's_Bader_charge_e": 1.25, "cell's_moment_μB": 0, "atoms_within_3.6_Å_of_the_guest_xyz": "N 0.29 -1.91 1.31; N -0.81 -0.03 2.21; N -2.30 -0.30 -1.00; B 0.01 -1.13 2.57; H 1.19 -2.39 1.37; Si -2.39 1.29 -1.74; N -1.53 2.66 -1.05; B -3.31 -0.64 0.01"}}}, "+4": {"mean_from_its_crystal_eV": {"r²SCAN": 4.46, "r²SCAN+rVV10": 4.24, "PBEsol": 3.89}, "mean_from_the_free_atom_eV": {"r²SCAN": 1.65, "r²SCAN+rVV10": 1.14, "PBEsol": 0.55, "HSE06": 1.2, "DD-PBE0": 1.18}, "r²SCAN_lowest_sites": {"cell 1": {"from_its_crystal_eV": 5.01, "charge_correction_in_that_eV": 2.81, "film's_bonds_changed": {"broken": {"Si–N": 4, "B–C": 2}, "made": {"Si–N": 2, "Si–C": 1, "B–N": 2, "C–N": 1}}, "neighbours_Å": "N 2.31, N 2.40, N 2.57, N 2.66, Si 2.97, Si 3.10", "guest's_Bader_charge_e": 1.23, "cell's_moment_μB": 0, "atoms_within_3.6_Å_of_the_guest_xyz": "N 1.32 -1.53 -1.10; N -0.74 0.20 2.27; N -1.13 -2.28 -0.31; N 0.93 2.48 0.25; Si 1.98 1.88 -1.18; Si 0.31 -2.82 -1.04; C -2.36 0.02 -1.92; B -0.84 -2.77 0.98; Si -2.46 1.58 -1.02; C 1.36 2.26 1.70; N 0.66 1.96 -2.43; Si -0.23 1.74 2.73; Si -2.57 -1.69 -1.07; B -0.78 -0.96 3.02; N 2.15 -1.80 1.67; Si -0.57 3.33 0.31; N -3.11 1.54 0.54; N -1.49 2.97 -1.15; B 2.59 -2.00 -1.46; B 1.38 0.98 -3.17"}, "cell 2": {"from_its_crystal_eV": 3.39, "charge_correction_in_that_eV": 3.1, "film's_bonds_changed": {"broken": {"Si–C": 1, "B–C": 1, "B–N": 1}, "made": {"B–N": 2, "C–N": 1}}, "neighbours_Å": "N 2.46, N 2.55, N 2.77, N 2.77", "guest's_Bader_charge_e": 1.31, "cell's_moment_μB": 0, "atoms_within_3.6_Å_of_the_guest_xyz": "N -1.77 1.63 0.48; N 1.31 1.63 1.46; N 1.15 -1.95 -1.58; N 0.07 0.27 -2.76; H -1.55 2.29 -0.27; N 2.59 1.22 -0.63; N 1.01 -2.25 1.62; B 0.69 2.88 0.97; N -2.36 -2.05 0.26; B 2.63 1.55 0.77; Si -0.10 -1.51 -2.82; N 0.16 -0.48 3.17; Si 1.29 -2.96 -0.07; H -0.76 0.78 -3.07; B -1.60 2.32 1.79; B 2.42 -1.26 -1.93; Si 1.34 0.83 2.99; B 0.22 -1.90 2.84; Si -3.37 0.98 0.20; Si -2.92 -1.55 -1.32"}, "cell 3": {"from_its_crystal_eV": 5.0, "charge_correction_in_that_eV": 3.18, "film's_bonds_changed": {"broken": {"Si–N": 1, "B–C": 1}, "made": {"Si–N": 2, "B–N": 1, "C–N": 1}}, "neighbours_Å": "N 2.52, N 2.55, N 2.68", "guest's_Bader_charge_e": 1.33, "cell's_moment_μB": 0, "lowest_empty_level": {"over_the_film's_valence_edge_eV": -0.01, "share_on_the_guest": 0.54}, "atoms_within_3.6_Å_of_the_guest_xyz": "N 1.84 -1.56 -0.73; N 1.49 -0.63 1.97; N 2.55 0.78 0.31; H -0.26 1.35 2.37; N 0.53 1.96 2.12; Si 2.73 -0.94 0.70; H 1.44 -2.50 -0.73; Si 2.05 1.20 1.91; B -2.82 -1.48 0.78; B 2.50 -1.06 -2.00; H 0.24 -2.70 -2.16; N -2.07 -2.08 1.87; B -0.88 -2.92 1.76"}}}}, "charges_with_no_value": {"+1": "In r²SCAN a hole lies in the film, or in a new bond between its anions, in most or all of the cells.", "+3": "In r²SCAN a hole lies in the film, or in a new bond between its anions, in most or all of the cells."}, "doubts": ["Some of these results are doubtful; see the notes after them."], "notes_on_the_results": {"doubts": ["No lower charge than the stablest was tried.", "At charge 0 in cell 1, the guest binds to or undoes a flaw of the cell's own (N with 4 bonds), which may hold some of the charge, and may be rarer in a real film.", "At charge 0 in cell 2, the film ends 2.78 eV lower in r²SCAN once the guest is taken out again, and that gain isn't counted.", "At charge 0 in cell 3, the guest binds to or undoes a flaw of the cell's own (N with 4 bonds), which may hold some of the charge, and may be rarer in a real film.", "At charge 0, the cells' sites rank quite differently in PBEsol, HSE06 and DD-PBE0 than in r²SCAN, so the mean there is probably too high, and its levels unsure.", "At charge +2 in cell 2, the film ends 3.14 eV lower in r²SCAN once the guest is taken out again, and that gain isn't counted.", "At charge +2 in cell 3, the guest binds to or undoes a flaw of the cell's own (B with 4 bonds), which may hold some of the charge, and may be rarer in a real film.", "At charge +2, the cells' sites rank quite differently in PBEsol, HSE06 and DD-PBE0 than in r²SCAN, so the mean there is probably too high, and its levels unsure.", "At charge +4 in cell 1, the guest binds to or undoes a flaw of the cell's own (C with 3 bonds, Si with 3 bonds, Si with 5 bonds), which may hold some of the charge, and may be rarer in a real film.", "At charge +4 in cell 2, the guest binds to or undoes a flaw of the cell's own (N with 2 bonds), which may hold some of the charge, and may be rarer in a real film.", "At charge +4 in cell 2, a site that was lower only by the film's own settling was passed over.", "At charge +4 in cell 2, the film ends 0.76 eV lower in r²SCAN once the guest is taken out again, and that gain isn't counted."]}, "run_times": ["the guest's starting places, by geometry alone, 3 runs: 12 to 21 s each on 4 vCPUs (AMD EPYC 9755).", "relaxations with a learned potential, and not DFT, 30 runs (125 atoms): 5 to 32 s each on one shared H100.", "relaxations at each charge, in r²SCAN at the searches' cutoff, in our DFT code, 3 runs (125 atoms): 92 to 152 s each on one H100.", "relaxations at each charge, in r²SCAN at the searches' cutoff, in our DFT code, 5 runs (125 atoms): 43 to 935 s each on 4 vCPUs (AMD EPYC 9755).", "single points in r²SCAN, then r²SCAN+rVV10, then PBEsol, with the search for lower states, in our DFT code, 12 runs (124 to 125 atoms): 41 to 261 s each on 8 vCPUs (AMD EPYC, AMD EPYC 9755).", "single points in HSE06, then DD-PBE0, with the search for lower states, in our DFT code, 3 runs (124 atoms): 13 to 15 s each on one H200.", "relaxations of the film with the guest taken out, in r²SCAN at the searches' cutoff, in our DFT code, 7 runs (124 atoms): 84 to 535 s each on 4 vCPUs (AMD EPYC 9755).", "single points in r²SCAN, with the search for lower states, in our DFT code, 7 runs (124 atoms): 37 to 285 s each on 8 vCPUs (AMD EPYC 9755).", "single points in HSE06, then DD-PBE0, with the search for lower states, in our DFT code, 9 runs (125 atoms): 15 to 34 s each on one H100.", "the free atom in r²SCAN, in our DFT code (1 atoms): 520 s on 8 vCPUs (AMD EPYC).", "the free atom in r²SCAN+rVV10, in our DFT code (1 atoms): 533 s on 8 vCPUs (AMD EPYC).", "the free atom in PBEsol, in our DFT code (1 atoms): 472 s on 8 vCPUs (AMD EPYC).", "the free atom in HSE06, in our DFT code (1 atoms): 110 s on 8 vCPUs (AMD EPYC).", "the free atom in DD-PBE0, in our DFT code (1 atoms): 169 s on 8 vCPUs (AMD EPYC 9755).", "the guest's own crystal, relaxed in r²SCAN, in our DFT code (1 atoms): 16 s on 8 vCPUs (AMD EPYC).", "the guest's own crystal, relaxed in r²SCAN+rVV10, in our DFT code (1 atoms): 16 s on 8 vCPUs (AMD EPYC).", "the guest's own crystal, relaxed in PBEsol, in our DFT code (1 atoms): 12 s on 8 vCPUs (AMD EPYC)."]}